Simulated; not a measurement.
{"title": "GeH₄(g) + H* → GeH₃* + H₂(g), at a surface N adatom on H-covered AlN(0001)-2×2 with N adatoms", "sort": "exchange with a surface group", "process": "epitaxy on AlN from the vapour, or its doping, pretreatment or contamination", "equation": "GeH₄(g) + H* → GeH₃* + H₂(g)", "surface": "H-covered AlN(0001)-2×2 with N adatoms: the face that ends in Al, with one adatom over a hollow and one rest atom in each 2×2 unit. Each dangling bond bears H. The site is a surface N atom. In the equation, * marks a group on the surface.", "molecules": ["germane"], "series": [{"series": "exchange with a surface group, as the reaction changes (crystal: AlN; face: (0001)-2×2 with N adatoms; cover of the other sites: H; at a surface N adatom)", "what_changes": "the reaction", "here": "GeH₄(g) + H* → GeH₃* + H₂(g)"}, {"series": "exchange with a surface group, as the crystal changes (reaction: GeH₄(g) + H* → GeH₃* + H₂(g); face: (0001)-2×2 with N adatoms; cover of the other sites: H; at a surface N adatom)", "what_changes": "the crystal", "here": "AlN"}, {"series": "exchange with a surface group, as the face changes (reaction: GeH₄(g) + H* → GeH₃* + H₂(g); crystal: AlN; cover of the other sites: H)", "what_changes": "the face", "here": "(0001)-2×2 with N adatoms, at a surface N adatom"}], "method": {"slab": "The slab has 8 atomic layers, and was built at the bulk's r²SCAN+rVV10 lattice constants. Its lowest two layers are held, as is the underside's ending of H on three dangling bonds in four and BF₃ on the fourth. The top's reconstruction and cover were chosen, and weren't tested against others. For this record DFT relaxed all but the 45 held atoms of the slab's 126 (Al₄₈B₃N₅₁H₁₅F₉), in a periodic cell of 10.75 by 10.75 Å at 120° (1.00 nm²) that is 30 Å high.", "dft": "Plane-wave PAW DFT in our DFT code, with a cutoff of 570 eV (around which the plane waves fade out), a 2×2 mesh of k-points shifted from Γ by 0.5 and 0.5 of a step, Gaussian smearing of 0.02 eV and a dipole correction. Each gas is one molecule in a box, at the same cutoff. Structures were converged on r²SCAN+rVV10's own forces, to 0.03 eV/Å unless a doubt says otherwise, by our optimiser, in which a learned potential only chooses the next point. Each energy is then a single point with a search for lower electronic states, magnetic ones included. The values in HSE06-D3(BJ), rev-vdW-DF2, RPBE and ωB97M-V are such single points on r²SCAN+rVV10's structures, and not those methods' own minima or saddles. RPBE has no dispersion term, so can put a state that dispersion binds, as it does a large adsorbed molecule, far too high.", "search": "Paths were searched with the potential PET-MAD (PET-MAD-S 1.6, learned from r²SCAN without spin), with D3(BJ) added. From 2 choices of reacting atoms it relaxed 102 poses with the bonds half made, tried to climb from 16 of them to saddles, and drove the bonds from 10 other starts, and found 3 paths, repeats included. The choices were of these sorts: the molecule's H atom bonds to the surface group's H atom, and the rest of the molecule stays on the surface; the molecule's Ge atom gives one of its own H atoms to the leaving group, and takes the surface's. One of the lowest paths was then tried in DFT. Each saddle has a negative curvature in DFT, and was followed down on both sides. A lower path, or another reaction altogether, may exist. Any barrier between the gas and the path's start wasn't searched for in DFT.", "zero_point_terms": "They are harmonic, from the vibrations of 11 atoms at and around the reacting bonds, with all the others held. Each is for r²SCAN+rVV10's own states, and needn't suit a method whose value is between others.", "warnings": "The optimiser's points go through the program's interface for dynamics, which can warn of a trajectory's energy whenever the search jumps to an unrelated structure. A real change of electronic state at a given structure shows against its single point, and is then listed as a doubt."}, "known_errors": ["This sort of step hasn't been checked against measurements. Where 17 of our saddles' energies from the gas were set against experiments, mostly for small molecules on silicon and metals, r²SCAN+rVV10 was off by 0.38 eV on average (70% of their mean size), and too low in 16. On the same structures the error was 0.30 eV (55%) in rev-vdW-DF2, 0.28 eV (51%) in RPBE.", "In 94 random steps of this kind, a second search with two to four times the tries found a path more than 0.1 eV lower, or one with no barrier, in 6, where barriers averaged 1.0 eV. Six slower ones hadn't ended, and neither search can find a mechanism that wasn't among its routes.", "On our structures, mostly of non-metals, VASP's single points repeated 133 of r²SCAN+rVV10's barriers to 0.008 eV on average (1% of their mean size), and 159 reaction energies to 0.012 eV (1%). A finer k-mesh moved such values by under 0.01 eV on average (under 1%), and by 0.17 eV at most.", "Energies are electronic ones, extrapolated to no smearing, with no zero-point, thermal or entropy terms and no spin–orbit coupling. They hold for this slab and coverage, and the slab's size wasn't varied for this case."], "doubts": ["Some of these results are doubtful; see the notes after them."], "reacting_bonds": {"site_and_mechanism": "the molecule's H atom bonds to the surface group's H atom, and the rest of the molecule stays on the surface", "bonds_to_form": ["H128–H125"], "bonds_to_break": ["Ge127–H128", "N119–H125"], "pairs_that_the_search_drew_together": ["Ge127–N119"]}, "outcome": "One saddle was found on the path.", "values": [{"quantity": "barrier", "definition": "The energy of the saddle less that of the path's start.", "eV": null, "withheld_because": ["On this path the gas takes a second H from the surface and ends as whole GeH₄, so its net reaction is 2 H* → H₂, and not the equation's."]}, {"quantity": "saddle's energy from the gas", "definition": "The energy of the saddle less that of the reactants apart. It's negative where the saddle lies below the gas's level.", "eV": null, "withheld_because": ["On this path the gas takes a second H from the surface and ends as whole GeH₄, so its net reaction is 2 H* → H₂, and not the equation's."]}, {"quantity": "reverse barrier", "definition": "The energy of the saddle less that of the path's end.", "eV": null, "withheld_because": ["On this path the gas takes a second H from the surface and ends as whole GeH₄, so its net reaction is 2 H* → H₂, and not the equation's."]}, {"quantity": "largest rise", "definition": "Each method's own largest rise from one state to a later one, between the reactants and the products, among the states that it calculated. In r²SCAN+rVV10 it's from the path's start to the saddle.", "eV": null, "withheld_because": ["On this path the gas takes a second H from the surface and ends as whole GeH₄, so its net reaction is 2 H* → H₂, and not the equation's."]}, {"quantity": "adsorption energy", "definition": "The energy of the path's start less that of the reactants apart. It's negative where the gas binds, before it reacts. Only places near the reacting sites were searched.", "eV": {"r²SCAN+rVV10": -0.24, "HSE06-D3(BJ)": -0.35, "rev-vdW-DF2": -0.22, "RPBE": 0.1, "ωB97M-V": -0.3}, "agreement": "The slab's 4 methods with dispersion agree on the sign, and span 0.13 eV, or 54% of r²SCAN+rVV10's value. RPBE, without dispersion, has the opposite sign to r²SCAN+rVV10.", "zero_point_term_to_add_eV": {"r²SCAN+rVV10": 0.03}}, {"quantity": "reaction energy, with further reactions"}, {"quantity": "reaction energy to the lowest product found"}, {"quantity": "reaction energy before anything leaves"}, {"quantity": "desorption energy of what leaves, with further reactions"}], "notes": ["No rate is given, since the barrier or the vibrations that were calculated don't support one."], "states": {"about": "All of these are r²SCAN+rVV10's, unless a key names another method. An atom's number is its place in the cell, and a bonded neighbour is any atom within about 1.3 times the sum of the covalent radii, which at a saddle can be a mere contact. Energies count from the surface before the step, with any arriving gas far away. An imaginary wavenumber is from DFT's curvature along a direction that the optimiser's model gave, so its size is a lower limit. Stiff vibrations are the harmonic ones above 1300 cm⁻¹, of the atoms around the reacting bonds alone. A slab's gap and edges are those of the whole thin slab at its k-points, surface states and underside included, so they aren't the material's own. Those points omit Γ, so they can overstate even the slab's gap, and serve only to compare states. Where a molecule has no bound empty level, its LUMO is a state of its box. The dipole is the whole cell's, and is positive where its positive end is on top.", "in_order": [{"state": "the surface before the step", "is": "a minimum", "lengths_Å": {"N119–H125": 1.01}, "stiff_vibrations_per_cm": [1713, 3554], "bonded_neighbours_Å": {"N119": "H125 1.01, Al10 1.99, Al7 2.00, Al6 2.00", "H125": "N119 1.01"}, "bader_charges_e": {"N119": -1.99, "H125": 0.37}, "gap_eV": {"r²SCAN+rVV10": 4.36, "HSE06-D3(BJ)": 5.11}, "band_edges_from_the_vacuum_eV": {"r²SCAN+rVV10": {"highest_filled": -6.33, "lowest_empty": -1.97}, "HSE06-D3(BJ)": {"highest_filled": -6.86, "lowest_empty": -1.75}}, "dipole_e_Å": 1.11}, {"state": "the arriving gas", "is": "a molecule of GeH₄", "lengths_Å": {"Ge127–H128": 1.52}, "stiff_vibrations_per_cm": [2165, 2175, 2175, 2176], "bonded_neighbours_Å": {"Ge127": "H128 1.52, H130 1.52, H131 1.52, H129 1.52", "H128": "Ge127 1.52"}, "bader_charges_e": {"Ge127": 1.32, "H128": -0.33}, "homo_lumo_gap_eV": {"r²SCAN+rVV10": 8.5, "HSE06-D3(BJ)": 8.66}}, {"state": "the path's start", "is": "a minimum", "energy_eV": -0.24, "lengths_Å": {"H128–H125": 4.32, "Ge127–H128": 1.52, "N119–H125": 1.01, "Ge127–N119": 4.07}, "stiff_vibrations_per_cm": [1710, 2122, 2156, 2174, 2182, 3558], "bonded_neighbours_Å": {"N119": "H125 1.01, Al10 1.99, Al7 2.00, Al6 2.00", "H125": "N119 1.01", "Ge127": "H129 1.52, H130 1.52, H128 1.52, H131 1.53", "H128": "Ge127 1.52"}, "bader_charges_e": {"N119": -1.99, "H125": 0.37, "Ge127": 1.33, "H128": -0.33, "sum over the atoms from the gas": -0.01}, "gap_eV": {"r²SCAN+rVV10": 4.37, "HSE06-D3(BJ)": 5.11}, "dipole_e_Å": 1.16}, {"state": "the saddle", "is": "a saddle", "energy_eV": 2.52, "lengths_Å": {"H128–H125": 0.84, "Ge127–H128": 2.24, "N119–H125": 1.69, "Ge127–N119": 3.2}, "angles_deg": {"Ge127–H128–H125": 93, "N119–H125–H128": 167}, "imaginary_wavenumber_per_cm": 523, "stiff_vibrations_per_cm": [1718, 2117, 2165, 2172, 2818], "bonded_neighbours_Å": {"N119": "Al10 1.91, Al7 1.92, Al6 1.92", "H125": "H128 0.84", "Ge127": "H130 1.52, H131 1.52, H129 1.52, H126 1.65, Al3 3.08", "H128": "H125 0.84"}, "bader_charges_e": {"N119": -2.23, "H125": 0.23, "Ge127": 1.39, "H128": -0.28}, "gap_eV": {"r²SCAN+rVV10": 2.58, "HSE06-D3(BJ)": 3.28}, "dipole_e_Å": 1.07, "other_bonds_since_the_reactants": "Al3–Ge127 and H126–Ge127 formed"}, {"state": "the path's end", "is": "a minimum", "energy_eV": 2.26, "lengths_Å": {"H128–H125": 0.75, "Ge127–H128": 3.62, "N119–H125": 2.53, "Ge127–N119": 3.51}, "stiff_vibrations_per_cm": [2035, 2146, 2209, 2228, 4261], "bonded_neighbours_Å": {"N119": "Al7 1.89, Al6 1.89, Al10 1.90", "H125": "H128 0.75", "Ge127": "H130 1.51, H131 1.51, H129 1.52, H126 1.56", "H128": "H125 0.75"}, "bader_charges_e": {"N119": -2.31, "H125": 0.06, "Ge127": 1.36, "H128": -0.08}, "gap_eV": {"r²SCAN+rVV10": 2.51, "HSE06-D3(BJ)": 3.28}, "dipole_e_Å": 1.1, "other_bonds_since_the_reactants": "H126–Ge127 formed, and Al3–H126 parted"}, {"state": "the surface after the step", "is": "a minimum", "lengths_Å": {"Ge127–N119": 3.51}, "stiff_vibrations_per_cm": [2032, 2141, 2208, 2226], "bonded_neighbours_Å": {"N119": "Al7 1.88, Al6 1.88, Al10 1.90", "Ge127": "H130 1.51, H131 1.51, H129 1.53, H126 1.56"}, "bader_charges_e": {"N119": -2.33, "Ge127": 1.36}, "gap_eV": {"r²SCAN+rVV10": 2.46, "HSE06-D3(BJ)": 3.22}, "band_edges_from_the_vacuum_eV": {"r²SCAN+rVV10": {"highest_filled": -4.5, "lowest_empty": -2.03}, "HSE06-D3(BJ)": {"highest_filled": -5.03, "lowest_empty": -1.81}}, "dipole_e_Å": 1.15, "other_bonds_since_the_reactants": "H126–Ge127 formed, and Al3–H126 parted"}, {"state": "the leaving gas", "is": "a molecule of H₂", "lengths_Å": {"H128–H125": 0.74}, "stiff_vibrations_per_cm": [4435], "bonded_neighbours_Å": {"H125": "H128 0.74", "H128": "H125 0.74"}, "bader_charges_e": {"H125": 0.0, "H128": 0.0}, "homo_lumo_gap_eV": {"r²SCAN+rVV10": 10.91, "HSE06-D3(BJ)": 11.49}}]}, "structures": {"about": "Positions in Å of the reacting groups and the atoms that hold them, with the vacuum along +z. The slab is periodic in its plane, so two bonded atoms may be printed a cell apart. The minima and saddles are r²SCAN+rVV10's.", "the path's start": "Al3 0.89 1.55 16.02; Al6 3.49 3.26 16.15; Al7 1.08 4.66 16.15; Al10 3.49 6.05 16.15; N119 2.69 4.66 17.33; H125 2.69 4.66 18.35; H126 0.87 1.54 17.65; Ge127 3.09 1.55 19.94; H128 4.20 1.59 20.97; H129 2.26 0.30 20.11; H130 2.22 2.79 20.07; H131 3.73 1.54 18.55", "the saddle": "Al3 0.88 1.52 15.78; Al6 3.49 3.33 16.20; Al7 1.14 4.68 16.20; Al10 3.47 6.01 16.22; N119 2.69 4.66 17.32; H125 2.48 4.29 18.96; H126 0.67 1.17 17.61; Ge127 1.27 2.19 18.76; H128 2.29 3.95 19.70; H129 0.84 1.43 20.01; H130 0.42 3.38 18.38; H131 2.73 2.05 18.37", "the path's end": "Al3 0.89 1.55 15.69; Al6 3.48 3.33 16.21; Al7 1.14 4.67 16.21; Al10 3.45 5.98 16.24; N119 2.67 4.62 17.32; H125 2.82 4.82 19.84; H126 0.85 1.50 17.65; Ge127 1.17 1.99 19.10; H128 2.84 4.83 20.59; H129 0.55 0.89 19.95; H130 0.48 3.32 19.26; H131 2.68 2.03 19.21"}, "notes_on_the_results": {"doubts": ["By the surface after the step, H126–Ge127 formed too. The equation doesn't show that, and the energies include it."]}, "run_times": ["relaxations with the learned potential PET-MAD and D3(BJ) (126 atoms): 55 s on 8 vCPUs (AMD EPYC).", "search for the step's paths with the learned potential PET-MAD and D3(BJ) (131 atoms): 2,353 s on 16 vCPUs (Intel Xeon).", "r²SCAN+rVV10 relaxation in our DFT code, with the learned potential PET-MAD choosing the steps, 7 runs (126 to 131 atoms): 69 to 158 s each on 16 vCPUs (AMD EPYC, Intel Xeon).", "r²SCAN+rVV10 single point in our DFT code, with a search for lower electronic states, 10 runs (126 to 131 atoms): 101 to 379 s each on 16 vCPUs (AMD EPYC, Intel Xeon, Intel Xeon 6975P-C).", "r²SCAN+rVV10 relaxation of a molecule in our DFT code, with the learned potential PET-MAD choosing the steps, 2 runs (2 to 5 atoms): 14 to 16 s each on 8 vCPUs (AMD EPYC).", "r²SCAN+rVV10 single point of a molecule in our DFT code, with a search for lower electronic states, 2 runs (2 to 5 atoms): 28 s each on 8 vCPUs (AMD EPYC, Intel Xeon).", "r²SCAN+rVV10 search for saddles and their ends in our DFT code, with the learned potential PET-MAD choosing the steps (131 atoms): 1,070 s on 16 vCPUs (Intel Xeon).", "search for the lowest product with the learned potential PET-MAD and D3(BJ) (131 atoms): 430 s on 16 vCPUs (AMD EPYC).", "rev-vdW-DF2 single point in our DFT code, with a search for lower electronic states, 2 runs (126 to 129 atoms): 65 to 105 s each on 16 vCPUs (AMD EPYC).", "RPBE single point in our DFT code, with a search for lower electronic states, 2 runs (126 to 129 atoms): 57 to 76 s each on 16 vCPUs (AMD EPYC).", "HSE06-D3(BJ) single point in our DFT code, with a search for lower electronic states (129 atoms): 24 s on one H100.", "ωB97M-V single point in our DFT code, with a search for lower electronic states (129 atoms): 57 s on one H100.", "rev-vdW-DF2 single point of a molecule in our DFT code, with a search for lower electronic states, 2 runs (2 to 5 atoms): 12 to 17 s each on 8 vCPUs (AMD EPYC).", "RPBE single point of a molecule in our DFT code, with a search for lower electronic states, 2 runs (2 to 5 atoms): 7 to 10 s each on 8 vCPUs (AMD EPYC).", "HSE06-D3(BJ) single point of a molecule in our DFT code, with a search for lower electronic states, 2 runs (2 to 5 atoms): 12 to 20 s each on 8 vCPUs (AMD EPYC).", "ωB97M-V single point of a molecule in our DFT code, with a search for lower electronic states, 2 runs (2 to 5 atoms): 33 to 43 s each on 8 vCPUs (AMD EPYC).", "HSE06-D3(BJ) single point in our DFT code, with a search for lower electronic states (126 atoms): 22 s on one H200.", "ωB97M-V single point in our DFT code, with a search for lower electronic states (126 atoms): 57 s on one H200.", "rev-vdW-DF2 single points on 4 structures in our DFT code, with a search for lower electronic states (131 atoms): 310 s on 16 vCPUs (AMD EPYC).", "RPBE single points on 4 structures in our DFT code, with a search for lower electronic states (131 atoms): 231 s on 16 vCPUs (AMD EPYC).", "HSE06-D3(BJ) single points on 4 structures in our DFT code, with a search for lower electronic states (131 atoms): 1,658 s on 16 vCPUs (AMD EPYC).", "ωB97M-V single points on 4 structures in our DFT code, with a search for lower electronic states (131 atoms): 8,936 s on 16 vCPUs (AMD EPYC).", "r²SCAN+rVV10 force constants by finite differences in our DFT code, 5 runs (126 to 131 atoms): 617 to 1,025 s each on 16 vCPUs (AMD EPYC, Intel Xeon).", "r²SCAN+rVV10 force constants by finite differences in our DFT code, 2 runs (2 to 5 atoms): 27 to 72 s each on 8 vCPUs (AMD EPYC)."]}